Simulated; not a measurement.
{"formula": "InGaN2", "space_group": "Pmc2_1", "property": "barrier to an ion's migration", "of": {"ion": "In", "charge": 3, "mechanism": "interstitial", "path": "the easiest"}, "method": {"name": "a search for hops in the learned potential PET-MAD, which gave no path to be calculated in r²SCAN", "program": "UPET 0.3.1 and ASE 3.30", "known_error": "For insulators' own interstitials we have compared only four barriers with measurements, and plain r²SCAN was 0.2 to 0.4 eV too low for F in three fluorites, and 0.06 for Ag in AgBr."}, "notes": ["The search ran in the learned potential PET-MAD, in a supercell of 64 atoms that repeats every 10.4 Å, with the crystal's lattice held. The interstitial and its saddles were then relaxed again in a cell of 256 atoms (16.0 Å), whose energies are given. The potential has no notion of charge.", "Within one search, any second potential only recalculates the energies, with no atom moved, and its figures aren't given here."], "structure": {"cell": {"a": 3.344, "b": 5.855, "c": 5.452}, "sites": [["In", "2a", 0, 0.1736, 0], ["Ga", "2b", 0.5, 0.3394, 0.499], ["N", "2a", 0, 0.1838, 0.6014], ["N", "2b", 0.5, 0.3573, 0.1423]], "relaxed_in": "r²SCAN", "starting_structure": "an ordered model of a disordered alloy, made by putting other elements into a structure from the Materials Project or the Crystallography Open Database and relaxing it with the learned potential PET-OMat"}, "values": {"barrier_eV": null}, "ground_state": {"method": "r²SCAN", "program": "dft", "energy_above_hull_meV_per_atom": 33, "magnetic_order": "none"}, "notes_on_the_results": {"notes": ["No barrier is given, since in the learned potential PET-MAD the extra In takes a site of Ga and pushes that atom out, which would then move on in its place.", "The interstitial can rest in several forms. The lowest turned up only along one of the paths, and is at (0.50, 0.67, 0.04), with 4 N at 2.06 to 2.30 Å and 1 Ga at 2.62 Å (1 atom of Ga has moved 2.4 Å). Form A, which is 0.29 eV higher, is at (0.00, 0.56, 0.33), with 5 N at 2.09 to 2.41 Å and 4 Ga at 2.57 to 2.74 Å. Form B, which is 1.08 eV higher, is at (0.39, 0.02, 0.80), with 4 N at 2.09 to 2.41 Å and 2 Ga at 2.61 to 2.74 Å.", "Energies are counted from the interstitial's lowest form. The interstitial's lowest hops are one from form B to form B, of 3.34 Å along a, with its saddle at 1.31 eV in the smaller cell; one from form A to form B, in which 2 atoms move together, by 2.90 and 2.40 Å, at 1.49 eV; one from form A to form B, in which 2 atoms move together, by 2.40 and 1.81 Å, at 1.51 eV; one from form A to form A, in which 2 atoms move together, by 2.90 and 1.81 Å, at 1.51 eV; one from form A to form B, in which 2 atoms move together, by 2.90 and 1.92 Å, at 1.55 eV. A saddle that is given only for the smaller cell couldn't be followed into the larger. Of 15 candidate hops, 9 were followed to a saddle.", "As the potential relaxes them, without DFT, the hops that it followed to a saddle cross the crystal along a at 1.31 eV, which fails a check and may be far off. That figure doesn't count as a value. As the potential relaxes it, a form of the interstitial has equivalent places 0.7 Å apart, which the search counts as one. No saddle was sought for the step between them, so if the path needs that step, the barrier may be higher. Halfway along, and roughly relaxed by the potential in the smaller cell, one hop whose saddle wasn't reached lies at 0.54 eV. The search broke down there, so that is no result. Its band had its highest image at 38.77 eV when given up, which is no result either. Every barrier, place, length and energy here, but the perfect crystal's, comes from structures that the learned potential relaxed and DFT didn't.", "The remaining notes are on the crystal's structure and ground state.", "At its size, the gap in r²SCAN is typically 20 to 40% too narrow, by our tests, and can be under half the real one."]}, "run_times": {"this_property": ["The learned potential PET-MAD, relaxations and nudged elastic bands for an interstitial's hops (65 atoms, at least 9 paths, minima and saddles relaxed again with 257 atoms): 28 min on 16 vCPUs (Intel Xeon)."]}}